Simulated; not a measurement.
{"formula": "Tl3Cr2NpSe6", "space_group": "C2/m", "property": "plasma frequency and Fermi velocity", "method": {"name": "r²SCAN+rVV10", "program": "The DFT code and BoltzTraP2 26.3.1", "known_error": "In our tests on 28 metals, its plasma frequencies missed the measured ones by 13% in the median and were mostly too high, most of all in the magnets Fe and FeSn, at 1.7 and 2.6 times the measured."}, "notes": ["BoltzTraP2 interpolated the bands from 1464 irreducible k-points. The sums over the Fermi surface are at 300 K, without spin–orbit coupling. The plasma frequency is Drude's, unscreened. All electrons are taken to have one mean free path λ, which isn't calculated. Correlations that make electrons heavier are left out.", "In reality an actinide's 5f bands are much changed by spin–orbit coupling and by correlation, which are left out, so these figures are only a rough guide wherever those bands reach the Fermi level.", "These are the figures of the magnetic order that is given, and can change much with that order.", "The remaining notes are on the crystal's structure and ground state.", "A partly filled 5f shell has several states in r²SCAN, and a calculation can end in one that is up to 0.1 eV per atom above the lowest, with another gap and another ranking of the magnetic orders.", "The ground state's moments on neptunium are the spins alone, without the orbital moments that spin–orbit coupling brings. The real moments on neptunium, and their order, may be quite different, or they may vanish.", "r²SCAN puts the filled 5f levels of neptunium too high and the empty ones too low, which can close a gap, and then makes its magnetic order unreliable.", "Without a U, r²SCAN+rVV10 can turn an insulating sulfide or selenide with moments into a metal, as r²SCAN did GaV₄S₈ in our tests, though most such metals had no gap in HSE06 either.", "r²SCAN+rVV10 can give a metal moments that are too large, or that the real one lacks, and can choose the wrong order."], "caution": "Some of these results are doubtful; see the notes after them.", "values": {"plasma_frequency_eV": 0.67, "rms_fermi_velocity_1e5_m_per_s": 1.61, "resistivity_times_mean_free_path_1e-16_ohm_m2": 200, "lowest_plasma_frequency_eV": 0.59, "highest_plasma_frequency_eV": 0.79, "resistivity_times_mean_free_path_along_best_axis_1e-16_ohm_m2": 159, "resistivity_times_mean_free_path_along_worst_axis_1e-16_ohm_m2": 235, "spin_polarisation_of_current_percent": 100}, "structure": {"cell": {"a": 6.735, "b": 11.619, "c": 8.04, "beta": 106.42}, "sites": [["Tl", "2a", 0, 0, 0], ["Tl", "4g", 0, 0.3451, 0], ["Cr", "4h", 0, 0.1669, 0.5], ["Np", "2d", 0, 0.5, 0.5], ["Se", "4i", 0.1986, 0, 0.6862], ["Se", "8j", 0.2476, 0.3181, 0.695]], "relaxed_in": "r²SCAN+rVV10", "starting_structure": "a calculated one from the Alexandria database"}, "ground_state": {"method": "r²SCAN+rVV10", "program": "dft", "energy_above_hull_meV_per_atom": 36, "magnetic_order": "ferromagnetic", "kind_of_order_is_decided_in_this_method": false}, "notes_on_the_results": {"notes": ["The plasma frequency is 0.79 eV at 10° from [10−1], 0.59 along b and 0.59 along [101], with a root mean square of 0.67.", "The resistivity times λ is 159 × 10⁻¹⁶ Ω m² at 9° from [10−1], 222 along [101] and 235 along b, with a harmonic mean of 200.", "The mean plasma frequency is 0.67 eV for the majority spin and 0.00 eV for the minority spin, which add in squares. In these sums the two spins have 0.16 and 0.00 states per eV and atom. With one relaxation time, the current's spin polarisation is 100%, in favour of the majority spin.", "In this method it has few carriers, whose number rests on a slight overlap of the bands, so these figures are only rough.", "The remaining notes are on the crystal's structure and ground state.", "The magnetic order is undecided, since the states that were compared may fill their orbitals differently.", "Spin–orbit coupling takes the ground state's density of states at the Fermi level from 0.18 to 0.35 per eV per atom."]}, "run_times": {"this_property": ["r²SCAN+rVV10 single point with band energies, 9 runs (12 atoms, 288 k-points, spin-polarised): from 2.2 min (bands at 488 k-points) to 5.8 min (bands at 546 k-points) on 16 vCPUs, summing to 39 min.", "BoltzTraP2, band interpolation and Boltzmann transport, 4 runs (12 atoms): from 2 s (5 bands, 77 irreducible k-points) to 12 s (5 bands, 1,464 irreducible k-points) on 4 vCPUs (AMD EPYC), summing to 20 s.", "Together these used 10 vCPU-hours."]}}